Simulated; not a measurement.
{"formula": "K2PuNb3O12", "space_group": "R-3m", "property": "magnetic ground state among collinear orders", "method": {"name": "r²SCAN", "program": "dft", "known_error": "On compounds of Ce, Yb and the actinides in our tests, it told rightly whether a magnet has a net moment or is an antiferromagnet in 29 of 41, and gave moments to 30 of 43 that have no magnetic order."}, "notes": ["The moments are spins alone, and a site's is that within a sphere whose radius is about 0.4 of its atom's shortest bond.", "A label such as O2 counts that element's sites, in the structure's order.", "The values with spin–orbit coupling rest on a further run, with no atom moved and the spins started along c. All the others leave it out. A small change in an actinide's spin doesn't show that the coupling matters little.", "A partly filled 5f shell has several states in r²SCAN, and a calculation can end in one that is up to 0.1 eV per atom above the lowest, with another gap and another ranking of the magnetic orders.", "The moments on plutonium are the spins alone, without the orbital moment, which opposes the spin and is usually as large or larger. The real moments on plutonium, and their order, may be quite different, or they may vanish.", "r²SCAN puts the filled 5f levels of plutonium too high and the empty ones too low, so the real gap may be much wider than r²SCAN's, as it was by 1.5 to 2 eV in our tests of three dioxides.", "With spin–orbit coupling a gap in r²SCAN is usually too narrow, so it needn't be nearer the real one than the gap without."], "caution": "Some of these results are doubtful; see the notes after them.", "values": {"magnetic_order": "antiferromagnetic", "kind_of_order_is_decided_in_this_method": true, "net_moment_μB_per_formula_unit": 0.0, "site_moments_μB": {"Pu": [1.17, -1.17], "O2": [0.06, -0.06]}, "with_spin_orbit": {"sizes_of_spin_moments_μB": {"Pu": 1.08}}, "without_it_on_the_same_k_points": {"sizes_of_spin_moments_μB": {"Pu": 1.17}}, "list_of_orders": [{"order": "the ground state's order (spins opposed in none of the Pu–Pu pairs at 7.37 Å and all at 7.54 Å)", "energy_meV_per_magnetic_atom": -2.0}, {"order": "spins opposed in 2/3 of the Pu–Pu pairs at 7.37 Å and 2/3 at 7.54 Å", "energy_meV_per_magnetic_atom": -1.4}, {"order": "spins opposed in 2/3 of the Pu–Pu pairs at 7.37 Å and 1/3 at 7.54 Å", "energy_meV_per_magnetic_atom": -0.6}, {"order": "parallel spins", "energy_meV_per_magnetic_atom": 0}]}, "structure": {"cell": {"a": 7.367, "c": 18.692}, "sites": [["K", "6c", 0, 0, 0.3998], ["Pu", "3a", 0, 0, 0], ["Nb", "9d", 0.5, 0, 0.5], ["O", "18h", 0.1263, 0.8737, 0.1856], ["O", "18h", 0.1275, 0.8725, 0.9385]], "relaxed_in": "r²SCAN", "starting_structure": "a calculated one from the Alexandria database"}, "ground_state": {"method": "r²SCAN", "program": "dft", "energy_above_hull_meV_per_atom": 82}, "notes_on_the_results": {"notes": ["By their coarse meshes of k-points, the list's energies can be several meV off.", "Spins are parallel out to 7.37 Å, and opposed in all of the Pu–Pu pairs at 7.54 Å and in all at 10.54 Å. The spins form alternating (001) layers, 6.2 Å apart. With its spins parallel, the net moment is 1.00 μB per formula unit, which counts the spin outside the spheres too.", "This is the lowest state found from five collinear starts. The list's distances and energies, per Pu, are from rougher runs with fewer k-points, on the structure relaxed from parallel spins. With the full k-points, and relaxed only where that promised a gain, this state lies 2.0 meV per Pu below parallel spins. Relaxing this order promised next to no gain, so its structure is the one to which the parallel start relaxed. The list leaves out the state without moments, which lies at +705.", "The ground state's band edges weren't searched for again with spin–orbit coupling, so its gap with that may be too wide."]}}